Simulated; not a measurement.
{"formula": "Sr2AlVO6", "space_group": "Fm-3m", "property": "spin–orbit splittings at the band edges", "method": {"name": "r²SCAN with spin–orbit coupling", "program": "dft", "known_error": "In our tests on 11 semiconductors with no atom heavier than tellurium, r²SCAN's split-off energies were typically 5% under the measured ones (in Carrier and Wei, arXiv:cond-mat/0403409), while its gaps are usually too narrow, and its spin splittings have had only one test against measurement (Sakano et al., arXiv:1205.3005)."}, "notes": ["The bands, and so the gap, were made self-consistent with spin–orbit coupling, with no atom moved.", "The crystal has an inversion, which with time reversal keeps every level twofold, so no band's spins are split.", "The remaining notes are on the crystal's structure and ground state.", "The gap in r²SCAN is typically 20 to 30% too narrow, by our tests."], "structure": {"cell": {"a": 7.591}, "sites": [["Sr", "8c", 0.25, 0.25, 0.25], ["Al", "4a", 0, 0, 0], ["V", "4b", 0.5, 0.5, 0.5], ["O", "24e", 0.252, 0, 0]], "relaxed_in": "r²SCAN", "starting_structure": "a calculated one from the Open Quantum Materials Database"}, "values": {"r²SCAN_gap_without_the_coupling_eV": 1.52, "r²SCAN_gap_with_the_coupling_eV": 1.52, "valence_top_at": "Γ", "conduction_bottom_at": "X", "valence_split_off_energy_eV": 0.019, "valence_spin_splitting_meV": 0, "valence_spin_splitting_coefficient_α_eV_Å": 0, "conduction_spin_splitting_meV": 0, "conduction_spin_splitting_coefficient_α_eV_Å": 0}, "ground_state": {"method": "r²SCAN", "program": "dft", "energy_above_hull_meV_per_atom": 78, "magnetic_order": "none"}, "notes_on_the_results": {"notes": ["Without the coupling, the valence edge at Γ is a threefold level. With it, the edge there is fourfold, counting spins, and a twofold level lies 19 meV lower, which is the split-off energy.", "Without the coupling, the conduction edge isn't a threefold level that lies clear of the other bands, so it gets no split-off energy."]}, "run_times": {"this_property": ["r²SCAN+SOC single point with band energies (10 atoms, 5×5×5 k-mesh, with a search for the band edges over many further k-points): 7 s on 16 vCPUs (Intel Xeon)."]}}